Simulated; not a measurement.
{"formula": "K3Mn2Br5Cl2", "space_group": "I4/mmm", "property": "band gap", "method": {"name": "HSE06, without phonons or spin–orbit coupling", "program": "dft"}, "notes": ["Whether the gap is direct is judged in the zone of the magnetic cell, which is twice as large as the crystal's primitive cell and folds its bands.", "Excitations within a partly filled d shell can absorb light far below this gap.", "The remaining notes are on the crystal's structure and ground state.", "r²SCAN+U+rVV10 can choose the wrong magnetic order, or give one to a crystal that really has none."], "caution": "The crystal's structure or ground state is in some doubt; see the notes after the results.", "values": {"band_gap_eV": 4.66, "gap_type": "indirect", "least_direct_gap_eV": 4.84, "sizes_of_the_largest_moments_within_atomic_spheres_μB": {"Mn": 4.4}}, "structure": {"cell": {"a": 5.301, "c": 25.763}, "sites": [["K", "2a", 0, 0, 0], ["K", "4e", 0, 0, 0.1823], ["Mn", "4e", 0, 0, 0.3946], ["Br", "2b", 0, 0, 0.5], ["Br", "8g", 0, 0.5, 0.0994], ["Cl", "4e", 0, 0, 0.2999]], "relaxed_in": "r²SCAN+U+rVV10 (U = 1.7 eV on Mn)", "starting_structure": "a calculated one from the Alexandria database"}, "ground_state": {"method": "r²SCAN+U+rVV10", "program": "dft", "energy_above_hull_meV_per_atom": 58, "band_gap_eV": 4.04, "magnetic_order": "antiferromagnetic"}, "notes_on_the_results": {"notes": ["The remaining notes are on the crystal's structure and ground state.", "In rougher runs, whose k-points may differ, another magnetic order lies only 1.7 meV per Mn above the one that is given, and has a gap in r²SCAN+U+rVV10 that is about 0.4 eV narrower."], "on_the_method": {"known_error": "We have no test on such salts of divalent manganese, and in our tests on ten ionic halides without moments, to which it gave 4 to 6 eV, HSE06 was 1.1 to 2.6 eV narrower than the measured band gap."}}, "run_times": {"this_property": ["HSE06 single point with band energies (24 atoms, 15 k-points, bands at 8 k-points, spin-polarised): 29 s on 32 vCPUs (AMD EPYC)."]}}